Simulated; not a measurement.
{"formula": "Ca2Mg2GeSi", "space_group": "P4mm", "property": "point defect", "of": {"defect": "Ca on Mg's site"}, "method": {"name": "HSE06 supercell at one k-point, with the atoms held where r²SCAN left them after a search in PBEsol, and corrected for its size", "program": "VASP 6.6.1, with our DFT code for the band gap and the permittivities, and pydefect 0.10.1 for the correction"}, "notes": ["Charges from +2 to −2 were calculated, in a supercell of 48 atoms whose images lie 11.4 Å apart. There, at one mean-value k-point, away from Γ, VASP relaxed 13 defect structures with PBEsol, and then, with r²SCAN, the best at each charge that the defect held. A relaxation stops, often at its first step in the second functional, once it is predicted to gain under 4 meV more in the first or 8 meV in the second, and that gain is counted. One that runs out of steps may have up to 50 meV left. The size correction (after Kumagai and Oba) uses a static permittivity of 23 to 27 by axis, from our DFT code's perturbation theory with r²SCAN. That functional gives this crystal a direct gap of only 0.32 eV, so the permittivity is a rough one, from a coarse k-mesh that avoids the points of high symmetry.", "VASP then ran HSE06 on one of the defect's structures and on the perfect cell, with the atoms held. Those are the states that were stable in r²SCAN or might become so, and the hybrid hasn't tested any other charge. The valence-band top is the perfect cell's highest level, moved by r²SCAN's step from its k-point to the true top, and the gap of 0.5 eV is HSE06's by our DFT code.", "An electron that might trap itself beside it wasn't sought. Only the nearest neighbours are listed, so longer bonds may be left out."], "caution": "The crystal's structure or ground state is in some doubt; see the notes after the results.", "structure": {"cell": {"a": 4.391, "c": 7.295}, "sites": [["Ca", "1a", 0, 0, 0], ["Ca", "1b", 0.5, 0.5, 0.3086], ["Mg", "2c", 0.5, 0, 0.6554], ["Ge", "1a", 0, 0, 0.4214], ["Si", "1b", 0.5, 0.5, 0.8853]], "relaxed_in": "r²SCAN", "starting_structure": "a calculated one from the Open Quantum Materials Database"}, "values": {"host_band_gap_eV": 0.5, "stable_charges": [0], "transition_levels": []}, "ground_state": {"method": "r²SCAN", "program": "our DFT code", "energy_above_hull_meV_per_atom": 24, "magnetic_order": "none"}, "notes_on_the_results": {"notes": ["The defect is neutral at every Fermi level, with no level found in the gap. No positive state was found to be stable in the gap. No negative state was found to be stable in the gap.", "Counting from the valence-band top, the study from r²SCAN's energies, in the same gap, has no level in the gap.", "At a charge of 0, it has 2 Ge at 2.85 Å, 2 Si at 2.85 Å, 4 Mg at 3.15 Å and 4 Ca at 3.41 Å, where Mg had 2 Si at 2.76 Å, 2 Ge at 2.78 Å, 4 Mg at 3.10 Å and 4 Ca at 3.34 Å.", "The remaining notes are on the crystal's structure and ground state.", "In r²SCAN, a gap as narrow as this crystal's is often half the real one, or less."], "on_the_method": {"known_error": "This sort of defect wasn't checked systematically, but donors' levels deeper than 0.1 eV were 0.3 eV from measured ones on average, and anion vacancies' 0.5 eV."}}, "run_times": {"this_property": ["Our DFT code, r²SCAN single point (6 atoms, 64 k-points): 7 s on 4 vCPUs (Intel Xeon).", "Our DFT code, HSE06 single point with band energies, 6 runs (6 atoms, 108 k-points): from 31 s (bands at 4 k-points) to 97 s (bands at 6 k-points) on 16 vCPUs, summing to 6.1 min.", "Our DFT code, r²SCAN single point with band energies (6 atoms, 128 k-points, bands at 4 k-points): 9 s on 4 vCPUs (Intel Xeon).", "Our DFT code, r²SCAN DFPT permittivity and Born charges with their ground state (6 atoms, 75 k-points): 3.2 min on 4 vCPUs (Intel Xeon).", "Our DFT code, r²SCAN DFPT Γ-point phonons with their ground state (6 atoms, 75 k-points): 10 min on 4 vCPUs (Intel Xeon).", "pydefect, finite-size charge corrections, 11 runs: 2 s each on 4 vCPUs, summing to 22 s.", "Its runs, timed or not, include those on the perfect crystal, and the semilocal search for the defect's structures."]}}